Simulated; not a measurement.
{"formula": "C12H8Cl2N4Ni", "space_group": "Fdd2", "property": "effective masses", "method": {"name": "r²SCAN+rVV10 without spin–orbit coupling or phonons, as the bare bands' conductivity masses, averaged over each edge's carriers at 300 K", "program": "The DFT code and BoltzTraP2 26.3.1"}, "notes": ["A carrier's mass is the harmonic mean over directions.", "The distance to the next band is the least at one k-point, among the states within 0.1 eV of the edge.", "A density-of-states mass is that of one band with both spins which would hold as many carriers.", "The moments are held in their order, which a real crystal may have lost at 300 K. Another order, even of nearly the same energy, can halve or double a heavy mass.", "Values are capped at 50 mₑ. A heavier mass is only rough, and the interpolation's noise can make it far too light.", "Coordinates of k are in the reciprocal axes of the conventional cell.", "The remaining notes are on the crystal's structure and ground state.", "Without a U, the gap in r²SCAN+rVV10 of a compound with moments on an open d shell can be several times too narrow.", "r²SCAN+rVV10 can choose the wrong magnetic order, or give one to a crystal that really has none."], "caution": "Some of these results are doubtful; see the notes after them.", "values": {"electron_mass_mₑ": 3.7, "electron_masses_by_direction_mₑ": {"along c": 1.4, "along a": 22, "along b": 30}, "electron_density_of_states_mass_mₑ": 5.1, "effective_density_of_conduction_states_at_300_K_per_cm3": 2.8e+20, "conduction_bottom_at": "near k = (0.07, 0, 0.5)", "distance_to_the_next_conduction_band_of_its_spin_eV": 0.01, "distance_to_the_conduction_bottom_of_the_other_spin_eV": 0.01, "hole_mass_mₑ": 19, "hole_masses_by_direction_mₑ": {"along c": 6.8, "along b": "over 50", "along a": "over 50"}, "hole_density_of_states_mass_mₑ": 9.5, "effective_density_of_valence_states_at_300_K_per_cm3": 7.4e+20, "valence_top_at": "near k = (0.04, 0.22, 0.09)", "distance_to_the_next_valence_band_of_its_spin_eV": 0.0, "distance_to_the_valence_top_of_the_other_spin_eV": 0.35}, "structure": {"cell": {"a": 25.865, "b": 26.731, "c": 3.54}, "sites": [["Ni", "8a", 0, 0, 0], ["C", "16b", 0.002, 0.1101, 0.0322], ["C", "16b", 0.0152, 0.3414, 0.6066], ["C", "16b", 0.0223, 0.1972, 0.1362], ["C", "16b", 0.0681, 0.3328, 0.6612], ["C", "16b", 0.0809, 0.4207, 0.5605], ["C", "16b", 0.1009, 0.3735, 0.6336], ["N", "16b", 0.0301, 0.4287, 0.515], ["N", "16b", 0.0543, 0.2272, 0.1647], ["H", "16b", 0.0426, 0.102, 0.9889], ["H", "16b", 0.0824, 0.2957, 0.7232], ["H", "16b", 0.1056, 0.4533, 0.5399], ["H", "16b", 0.1079, 0.1186, 0.4235], ["Cl", "16b", 0.0594, 0.0234, 0.5084]], "relaxed_in": "r²SCAN+rVV10", "starting_structure": "a measured one from the Crystallography Open Database"}, "ground_state": {"method": "r²SCAN+rVV10", "program": "dft", "energy_above_hull_meV_per_atom": 274, "magnetic_order": "ferromagnetic", "kind_of_order_is_decided_in_this_method": false}, "notes_on_the_results": {"notes": ["Holes, whose edge lies at a point near k = (0.04, 0.22, 0.09): 6.81 mₑ along c, 170 along b and 310 along a, with a harmonic mean of 19.2. Their density-of-states mass, that of one band with both spins which would hold as many carriers as all their valleys do, is 9.51 mₑ. At the edge's own wavevector, the next band of its spin lies 0.02 eV lower. Among the states within 0.1 eV of the edge, that vertical distance falls to zero. The other spin's edge lies about 0.35 eV lower.", "HSE06 puts the valence top at Γ, so the holes' masses may differ from these.", "The remaining notes are on the crystal's structure and ground state.", "The crystal's relaxation began in space group Cc with 54 atoms in the primitive cell, and ended within 0.03 Å of the higher symmetry of space group Fdd2.", "The magnetic order is undecided, since the lowest states are too close to rank with confidence."], "on_the_method": {"known_error": "We have no test on magnets or on bands as narrow as its electrons' and holes', whose masses depend strongly on the functional, and whose real carriers often hop as small polarons."}}, "run_times": {"this_property": ["r²SCAN+rVV10 single point with band energies, 5 runs (54 atoms, 120 k-points, spin-polarised): from 80 s (bands at 2 k-points) to 6.3 min (bands at 320 k-points) on 16 vCPUs (AMD EPYC), summing to 20 min.", "BoltzTraP2, band interpolation and Boltzmann transport (54 atoms, 19 bands, 272 irreducible k-points): 4 s on 4 vCPUs (AMD EPYC).", "Together these used 5.4 vCPU-hours."]}}